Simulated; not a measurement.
{"formula": "Sr4Bi2O9", "space_group": "P2_1/c", "property": "point defect", "of": {"defect": "interstitial O"}, "method": {"name": "HSE06 supercell at one k-point, with the atoms held where r²SCAN left them after a search in PBEsol, and corrected for its size", "program": "VASP 6.6.1, with our DFT code for the band gap and the permittivities, and pydefect 0.10.1 for the correction"}, "notes": ["Charges from +2 to −2 were calculated, in a supercell of 120 atoms whose images lie 10.4 Å apart. There, at one mean-value k-point, away from Γ, VASP relaxed 16 defect structures with PBEsol, and then, with r²SCAN, the best at each charge that the defect held. A relaxation stops, often at its first step in the second functional, once it is predicted to gain under 4 meV more in the first or 8 meV in the second, and that gain is counted. One that runs out of steps may have up to 50 meV left. The size correction (after Kumagai and Oba) uses a static permittivity of 16 to 25 by axis.", "Only its likeliest places were calculated, so a lower one may have been missed.", "The remaining notes are on the crystal's structure and ground state.", "The gap in r²SCAN is typically 20 to 30% too narrow, by our tests."], "caution": "Some of these results are doubtful; see the notes after them.", "values": {"stable_charges": null, "transition_levels": null}, "structure": {"cell": {"a": 8.45, "b": 6.124, "c": 19.716, "beta": 114.96}, "sites": [["Sr", "4e", 0.0718, 0.0525, 0.8293], ["Sr", "4e", 0.1592, 0.001, 0.6673], ["Sr", "4e", 0.2499, 0.5528, 0.0097], ["Sr", "4e", 0.4177, 0.0477, 0.1667], ["Bi", "2a", 0, 0, 0], ["Bi", "2b", 0.5, 0, 0], ["Bi", "4e", 0.3303, 0.5069, 0.8376], ["O", "4e", 0.0912, 0.2107, 0.5548], ["O", "4e", 0.143, 0.6637, 0.5986], ["O", "4e", 0.1518, 0.0513, 0.3792], ["O", "4e", 0.194, 0.1896, 0.2462], ["O", "4e", 0.2166, 0.7133, 0.2788], ["O", "4e", 0.2256, 0.5388, 0.4666], ["O", "4e", 0.4623, 0.0336, 0.6907], ["O", "4e", 0.4697, 0.2046, 0.9065], ["O", "4e", 0.4967, 0.7176, 0.9353]], "relaxed_in": "r²SCAN", "starting_structure": "a guess, made by putting other elements into another crystal's structure, and relaxing or resizing it with learned potentials"}, "ground_state": {"method": "r²SCAN", "program": "our DFT code", "energy_above_hull_meV_per_atom": 0, "magnetic_order": "none"}, "notes_on_the_results": {"notes": ["VASP then ran HSE06 on five of the defect's structures and on the perfect cell, with the atoms held. Those are the states that were stable in r²SCAN or might become so, and the hybrid hasn't tested any other charge. The valence-band top is the perfect cell's highest level, moved by r²SCAN's step from its k-point to the true top, and the gap of 2.4 eV is HSE06's by our DFT code. These values leave out spin–orbit coupling, which widens the ground state's gap by 0.03 eV.", "Its levels in HSE06 aren't settled, since not every run finished soundly.", "Counting from the valence-band top, the study from r²SCAN's energies, in the same gap, has (+2/+1) at 0.48 eV; (+1/0) at 1.10 eV; (0/−2) at 2.34 eV. Not all of that study's levels are settled.", "These further numbers aren't settled. By HSE06's own states, at +1, 0, −1 and −2, (+1/0) lies 0.98 eV above the valence-band top, and (0/−2) lies 0.14 eV below the conduction-band bottom."], "on_the_method": {"known_error": "This sort of defect wasn't checked systematically, but donors' levels deeper than 0.1 eV were 0.3 eV from measured ones on average, and anion vacancies' 0.5 eV."}}, "run_times": {"this_property": ["Our DFT code, r²SCAN single point (60 atoms, 12 k-points): 12 s on 16 vCPUs (Intel Xeon).", "Our DFT code, HSE06 single point with band energies (60 atoms, 8 k-points, bands at 3 k-points): 4.8 min on 32 vCPUs (Intel Xeon).", "Our DFT code, r²SCAN single point with band energies (60 atoms, 30 k-points, bands at 4 k-points): 33 s on 16 vCPUs (Intel Xeon).", "Our DFT code, r²SCAN DFPT Γ-point phonons, permittivity and Born charges with their ground state (60 atoms, 24 k-points, further k-points of its own for the field's response): 22 min on 16 vCPUs (Intel Xeon).", "pydefect, finite-size charge corrections, 18 runs: 2 to 4 s each on 4 vCPUs, summing to 44 s.", "Its runs, timed or not, include those on the perfect crystal, and the semilocal search for the defect's structures."]}}